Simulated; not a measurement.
{"formula": "HfCo2", "space_group": "Fd-3m", "property": "an error bar on a formation energy", "method": {"name": "BEEF-vdW's ensemble, starting from the crystal as relaxed in r²SCAN", "program": "VASP 6.6.1", "settings": {"compare": "elements"}, "run_in": "BEEF-vdW", "as_run": ["Energies in BEEF-vdW, by VASP. Each spread is one standard deviation over its ensemble of functionals, with the structures and densities held.", "The crystal was relaxed again in BEEF-vdW, from its ground state's magnetic order, and its volume grew by 1.5%."], "by_quantity": ["formation energy: BEEF-vdW, with its ensemble's spread"], "in_general": "The crystal, its elements and competing phases are relaxed in BEEF-vdW, a trained functional with an ensemble of variants (Wellendorff et al., 2012). Of our 124 nonmagnetic compounds, 65% had a measured enthalpy within one spread. BEEF-vdW's formation enthalpies were 0.18 eV per atom too shallow for insulators, 0.12 for carbides, nitrides and borides, and about right for intermetallics. The spread misses errors that all variants share, as in NiO. VASP gives the energies, their parts, forces and stresses, and ASE makes the ensemble's members from the parts. Our own scripts step the structures to their minima, take differences between phases, and work out the members' spread and shares."}, "notes": ["Energies in BEEF-vdW, by VASP. Each spread is one standard deviation over its ensemble of functionals, with the structures and densities held.", "It wasn't set against any competing phase.", "All the ensemble's functionals are GGAs, so its spread leaves out what a U or exact exchange would do to d or f electrons with moments. Our 124 test compounds had no moments."], "structure": {"origin_choice": 2, "cell": {"a": 6.89}, "sites": [["Hf", "8a", 0.125, 0.125, 0.125], ["Co", "16d", 0.5, 0.5, 0.5]], "relaxed_in": "r²SCAN", "starting_structure": "a measured one from the Crystallography Open Database"}, "values": {"formation_energy_in_BEEF-vdW_in_eV_per_atom": -0.328, "spread_of_the_formation_energy_over_BEEF-vdW's_ensemble_in_eV_per_atom": 0.036}, "notes_on_the_results": {"notes": ["The crystal was relaxed again in BEEF-vdW, from its ground state's magnetic order, and its volume grew by 1.5%.", "Formation energy: −0.328 eV per atom, with a spread of 0.036, from hcp Hf (space group P6_3/mmc) and ferromagnetic hcp Co (space group P6_3/mmc)."], "on_the_method": {"uncertainty_of_the_calculation": {"formation energy": "0.04 eV per atom"}}}, "run_times": {"this_calculation": ["VASP, BEEF-vdW single point, 2 runs (6 atoms, spin-polarised): 60 s (4×4×4 k-mesh, light settings) and 3.9 min (8×8×8 k-mesh) on 16 vCPUs (AMD EPYC).", "The learned potential PET-OMat, finite-difference Hessian to precondition DFT's relaxation (6 atoms): 9 s on 4 vCPUs (AMD EPYC).", "VASP, BEEF-vdW relaxation (6 atoms, 6×6×6 k-mesh, spin-polarised, 3 steps): 4.9 min on 16 vCPUs (AMD EPYC).", "VASP, BEEF-vdW single point with its error ensemble, 3 runs: from 63 s (2 atoms, 5,733 k-points, spin-polarised) to 3.6 min (6 atoms, 8×8×8 k-mesh, spin-polarised) on 16 vCPUs (AMD EPYC), summing to 6.0 min.", "Together these used 4.2 vCPU-hours."]}}